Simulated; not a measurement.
{"formula": "ZrGaAl", "space_group": "P-6m2", "property": "orbital make-up of the electronic states", "method": {"name": "r²SCAN, with Löwdin's projections of the states", "program": "our DFT code", "known_error": "In our tests on 61 crystals, our DFT code and VASP agreed within 0.05 eV on a centre and 1 point on a share nine times in ten, but another choice of orbitals often changes a share by 10 to 60% of itself, and typically moves a centre by 0.1 eV, or by 0.3 for an early metal's d and 0.7 for a metal's p."}, "notes": ["Our DFT code projects the states on free atoms' orbitals, made orthogonal by Löwdin's method, and our own script averages over energy, so counts and shares are approximate.", "A shell's centre is the mean energy of the middle 80% of its filled states, over all its element's atoms, and its marks are the means around their 10% and 90% points. Its count includes its share of the bonds, so a formally empty shell has one too.", "Energies are from the Fermi level, and states are counted down to −17 eV. A shell may have gaps between its marks, so its centre is a mean and needn't be a level. Weight in a distant band can pull a mark far out, and the centre too.", "Densities of states are of both spins, and are converged to about 5%, except beside narrow peaks and in dips. Those at the Fermi level are averaged over about 0.1 eV, so beside a steep edge they take in its tail.", "The rest of the states lies in shells that aren't named, such as most elements' outer s, or in no orbital, as between the atoms. Most metals' empty p shells aren't projected on, so their neighbours' counts and shares take in part of that weight."], "caution": "The crystal's structure or ground state is in some doubt; see the notes after the results.", "structure": {"cell": {"a": 4.161, "c": 3.584}, "sites": [["Zr", "1a", 0, 0, 0], ["Ga", "1d", "1/3", "2/3", 0.5], ["Al", "1f", "2/3", "1/3", 0.5]], "relaxed_in": "r²SCAN", "starting_structure": "a calculated one from the Alexandria database"}, "values": {"filled_shells": {"Zr 4d": {"electrons_per_atom": 3.2, "centre_eV": -2.17, "lower_mark_eV": -6.0, "upper_mark_eV": -0.5}, "Ga 4s": {"electrons_per_atom": 0.9, "centre_eV": -7.96, "lower_mark_eV": -9.7, "upper_mark_eV": -4.4}, "Ga 4p": {"electrons_per_atom": 2.4, "centre_eV": -3.49, "lower_mark_eV": -7.0, "upper_mark_eV": -1.2}, "Al 3p": {"electrons_per_atom": 2.2, "centre_eV": -3.78, "lower_mark_eV": -8.4, "upper_mark_eV": -1.3}}, "states_at_the_fermi_level_per_eV_per_atom": 0.21, "mean_states_per_eV_per_atom_in_ranges_from_the_fermi_level": {"−1.5 to 0 eV": 0.41, "−0.3 to 0 eV": 0.27, "0 to 0.3 eV": 0.21, "0 to 1.5 eV": 0.39}, "shares_at_the_fermi_level_percent": {"Zr 4d": 72, "Al 3p": 13, "Ga 4p": 11, "Ga 4s": 1, "the rest": 4}, "states_at_the_fermi_level_per_eV_per_atom_of_its_element": {"Zr 4d": 0.46, "Ga 4s": 0.005, "Ga 4p": 0.07, "Al 3p": 0.084}}, "ground_state": {"method": "r²SCAN", "program": "our DFT code", "energy_above_hull_meV_per_atom": 104, "magnetic_order": "none"}, "notes_on_the_results": {"notes": ["Within 1.5 eV of the Fermi level the density of states, per eV and atom and averaged over about 0.1 eV, is highest (0.77) at the upper end of that range. Within 1.5 eV of the Fermi level it is lowest (0.20) at +0.05 eV.", "The remaining notes are on the crystal's structure and ground state.", "The crystal lies 104 meV per atom above another structure of this formula, one built by analogy with a form of ScGaAl, in space group Pnma."]}, "run_times": {"this_property": ["Our DFT code, r²SCAN single point with density of states (3 atoms, 10×10×10 k-mesh, 18×18×18 k-mesh for the density of states): 13 s on 4 vCPUs (Intel Xeon)."]}}